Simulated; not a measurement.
{"material": "Si₀.₀₉₃₇₅Ge₀.₉₀₆₂₅/MgS on Ge(110)", "family": "junctions between semiconductors of different families", "design": {"substrate": "Ge", "face": "110", "first": "Si0.09375Ge0.90625", "second": "MgS"}, "junction": "Si₀.₀₉₃₇₅Ge₀.₉₀₆₂₅/MgS on Ge(110)", "substrate": "Ge", "face": "110", "method": "VASP. Each layer is strained to the substrate's lattice and relaxed in r²SCAN+rVV10. Its band edges are HSE06's, plus the shift that spin–orbit coupling gives the valence edge in r²SCAN. A superlattice of the two, relaxed in r²SCAN, lines them up. An alloy's conduction edge is the centre of its lowest unfolded valley. Its valence edge comes from the centre of its cell's three top levels, split again by the standard three-band formula, with its parents' calculated splitting under this strain and the cell's own strength of spin–orbit coupling.", "check_against_measurements": {"summary": "Against 14 measured junctions between families, the barrier for holes missed by 0.38 eV on average and by up to 0.75. Ten have germanium or its tin alloy as one side, six of them from one laboratory, and all ten steps came out too large in size. Only two join a III–V to a II–VI, and both came out about 0.2 eV too small. The other two, with silicon and copper chloride, came out 0.6 eV too small, and silicon-rich layers were left out of these rules after that was seen. Ten were measured on (001), where the offset depends on the interface's make-up, and all were calculated on (110). Barriers for electrons missed by 0.34 on average, their changes were no better than predicting none, and the gaps weren't scored.", "properties": {"barrier for holes": {"bar": "missed, with values 0.38 eV off on average against a bar of 0.34, though its error in a change is 0.17 where predicting no change has 0.49", "least_change_taken_as_resolved": "0.65 eV"}}, "failed": {"barrier for electrons": "an error in a change of 0.34 eV, against a bar of 0.17 and 0.33 for predicting no change"}}, "limits": "The atoms are at rest and the interfaces abrupt. Each layer is taken as coherent and uniform, whether or not it could be grown so. This method's gaps are mostly too small, by up to about 0.3 eV in cubic III–V compounds, 0.5 in cubic II–VI ones and 0.9 in ZnO, so it can close a narrow gap that is really open. Real interfaces between families mix and dope each other, which is left out. Against the centre of the top levels in cells of 256 atoms, in r²SCAN without spin–orbit coupling, an alloy's valence edge was mostly within 0.04 eV, but up to 0.12 too low in alloys of very unlike anions, whose highest, partly localised level lay up to 0.18 above it. The small cell also mixes the valleys, so the conduction edge can lie 0.3 eV above the cell's lowest level, and is then uncertain by about 0.1.", "definition": "A barrier is the step in energy that a carrier meets in passing from the first layer into the second, as the mean of the superlattice's two interfaces. For electrons it is the second layer's conduction edge less the first's, and for holes the first layer's valence edge less the second's.", "barriers_eV": {"HSE06": {"electrons": 0.477, "holes": 3.254}, "HSE06 with spin–orbit coupling": {"electrons": 0.477, "holes": 3.308}}, "alignment_as_calculated": "of type I, with both carriers in the first layer, though its smaller barrier is near enough to zero for the method's error to change the type", "first_layer": {"material": "Si0.09375Ge0.90625", "cell": "one special quasirandom structure of 32 atoms", "unstrained_a_by_Vegards_law_A": 5.63, "mean_strain_in_plane_percent": 0.36, "strain_along_growth_axis_percent": -0.21, "mean_tensile_stress_in_plane_GPa": 0.7, "mean_bond_lengths_A": {"Ge–Ge": 2.449, "Si–Ge": 2.413, "Si–Si": 2.373}, "band_gap_eV": {"HSE06": 0.825, "HSE06 with spin–orbit coupling": 0.749}, "HSE06_valleys_above_conduction_edge_eV": {"L": [0.02, 0.0, 0.06, 0.07], "Δ": [0.18, 0.18, 0.19], "Γ": [0.26], "X": [0.32, 0.34, 0.31]}, "splitting_of_top_two_valence_bands_from_its_parents_under_this_strain_eV": 0.029, "small_cells_own_highest_level_above_the_valence_edge_eV": 0.006, "structure_before_relaxing": {"cell_A": [[7.99, 0.0, 0.0], [0.0, 11.3, 0.0], [0.0, 0.0, 7.945]], "symbols": ["Si", "Si", "Ge", "Ge", "Ge", "Ge", "Si", "Ge", "Ge", "Ge", "Ge", "Ge", "Ge", "Ge", "Ge", "Ge", "Ge", "Ge", "Ge", "Ge", "Ge", "Ge", "Ge", "Ge", "Ge", "Ge", "Ge", "Ge", "Ge", "Ge", "Ge", "Ge"], "positions_A": [[0.0, 0.0, 0.993], [0.0, 1.412, 2.979], [1.998, 2.825, 2.979], [1.998, 4.238, 0.993], [0.0, 0.0, 4.966], [0.0, 1.412, 6.952], [1.998, 2.825, 6.952], [1.998, 4.238, 4.966], [0.0, 5.65, 0.993], [0.0, 7.062, 2.979], [1.998, 8.475, 2.979], [1.998, 9.888, 0.993], [0.0, 5.65, 4.966], [0.0, 7.062, 6.952], [1.998, 8.475, 6.952], [1.998, 9.888, 4.966], [3.995, 0.0, 0.993], [3.995, 1.412, 2.979], [5.993, 2.825, 2.979], [5.993, 4.238, 0.993], [3.995, 0.0, 4.966], [3.995, 1.412, 6.952], [5.993, 2.825, 6.952], [5.993, 4.238, 4.966], [3.995, 5.65, 0.993], [3.995, 7.062, 2.979], [5.993, 8.475, 2.979], [5.993, 9.888, 0.993], [3.995, 5.65, 4.966], [3.995, 7.062, 6.952], [5.993, 8.475, 6.952], [5.993, 9.888, 4.966]]}, "structure_after_relaxing": {"cell_A": [[7.99, 0.0, 0.0], [0.0, 11.3, 0.0], [0.0, 0.0, 7.946]], "symbols": ["Si", "Si", "Ge", "Ge", "Ge", "Ge", "Si", "Ge", "Ge", "Ge", "Ge", "Ge", "Ge", "Ge", "Ge", "Ge", "Ge", "Ge", "Ge", "Ge", "Ge", "Ge", "Ge", "Ge", "Ge", "Ge", "Ge", "Ge", "Ge", "Ge", "Ge", "Ge"], "positions_A": [[0.004, 0.025, 1.015], [0.001, 1.393, 2.954], [1.967, 2.795, 2.975], [1.994, 4.211, 0.97], [0.004, 0.026, 4.944], [0.027, 1.415, 6.98], [1.993, 2.818, 6.956], [1.989, 4.205, 4.988], [0.005, 5.642, 0.989], [0.005, 7.058, 2.98], [1.993, 8.479, 2.976], [1.966, 9.918, 0.998], [0.005, 5.641, 4.97], [-0.0, 7.065, 6.952], [1.988, 8.486, 6.957], [1.992, 9.895, 4.962], [3.99, 0.004, 0.99], [3.995, 1.415, 2.979], [6.024, 2.794, 2.975], [5.997, 4.234, 0.996], [3.99, 0.004, 4.97], [3.968, 1.437, 6.953], [5.997, 2.817, 6.956], [6.002, 4.227, 4.962], [3.991, 5.636, 0.993], [3.991, 7.064, 2.975], [5.997, 8.479, 2.976], [6.023, 9.924, 0.994], [3.991, 5.635, 4.966], [3.995, 7.071, 6.957], [6.002, 8.486, 6.957], [5.997, 9.902, 4.967]]}}, "second_layer": {"material": "MgS", "cell": "four atoms", "unstrained_a_by_Vegards_law_A": 5.647, "mean_strain_in_plane_percent": 0.05, "strain_along_growth_axis_percent": -0.14, "mean_tensile_stress_in_plane_GPa": -0.1, "mean_bond_lengths_A": {"Mg–S": 2.445}, "band_gap_eV": {"HSE06": 4.556, "HSE06 with spin–orbit coupling": 4.534}, "HSE06_valleys_above_conduction_edge_eV": {"Γ": [0.0], "X": [0.29, 0.29, 0.29], "Δ": [0.49, 0.49, 0.49], "L": [1.71, 1.71, 1.72, 1.72]}, "r2SCAN_splitting_of_top_two_valence_bands_eV": 0.008, "structure_before_relaxing": {"cell_A": [[3.995, 0.0, 0.0], [0.0, 5.65, 0.0], [0.0, 0.0, 3.992]], "symbols": ["Mg", "S", "Mg", "S"], "positions_A": [[0.0, 0.0, 0.998], [0.0, 1.412, 2.994], [1.998, 2.825, 2.994], [1.998, 4.238, 0.998]]}, "structure_after_relaxing": {"cell_A": [[3.995, 0.0, 0.0], [0.0, 5.65, 0.0], [0.0, 0.0, 3.988]], "symbols": ["Mg", "S", "Mg", "S"], "positions_A": [[-0.0, -0.001, 0.997], [0.0, 1.413, 2.991], [1.998, 2.824, 2.991], [1.998, 4.238, 0.997]]}}, "superlattice_before_relaxing": {"cell_A": [[7.99, 0.0, 0.0], [0.0, 11.3, 0.0], [0.0, 0.0, 31.842]], "symbols": ["Si", "Si", "Ge", "Ge", "Ge", "Ge", "Si", "Ge", "Ge", "Ge", "Ge", "Ge", "Ge", "Ge", "Ge", "Ge", "Ge", "Ge", "Ge", "Ge", "Ge", "Ge", "Ge", "Ge", "Ge", "Ge", "Ge", "Ge", "Ge", "Ge", "Ge", "Ge", "Si", "Si", "Ge", "Ge", "Ge", "Ge", "Si", "Ge", "Ge", "Ge", "Ge", "Ge", "Ge", "Ge", "Ge", "Ge", "Ge", "Ge", "Ge", "Ge", "Ge", "Ge", "Ge", "Ge", "Ge", "Ge", "Ge", "Ge", "Ge", "Ge", "Ge", "Ge", "Mg", "S", "Mg", "S", "Mg", "S", "Mg", "S", "Mg", "S", "Mg", "S", "Mg", "S", "Mg", "S", "Mg", "S", "Mg", "S", "Mg", "S", "Mg", "S", "Mg", "S", "Mg", "S", "Mg", "S", "Mg", "S", "Mg", "S", "Mg", "S", "Mg", "S", "Mg", "S", "Mg", "S", "Mg", "S", "Mg", "S", "Mg", "S", "Mg", "S", "Mg", "S", "Mg", "S", "Mg", "S", "Mg", "S", "Mg", "S", "Mg", "S", "Mg", "S"], "positions_A": [[0.004, 0.025, 1.015], [0.001, 1.393, 2.954], [1.967, 2.795, 2.975], [1.994, 4.211, 0.97], [0.004, 0.026, 4.944], [0.027, 1.415, 6.98], [1.993, 2.818, 6.956], [1.989, 4.205, 4.988], [0.005, 5.642, 0.989], [0.005, 7.058, 2.98], [1.993, 8.479, 2.976], [1.966, 9.918, 0.998], [0.005, 5.641, 4.97], [7.99, 7.065, 6.952], [1.988, 8.486, 6.957], [1.992, 9.895, 4.962], [3.99, 0.004, 0.99], [3.995, 1.415, 2.979], [6.024, 2.794, 2.975], [5.997, 4.234, 0.996], [3.99, 0.004, 4.97], [3.968, 1.437, 6.953], [5.997, 2.817, 6.956], [6.002, 4.227, 4.962], [3.991, 5.636, 0.993], [3.991, 7.064, 2.975], [5.997, 8.479, 2.976], [6.023, 9.924, 0.994], [3.991, 5.635, 4.966], [3.995, 7.071, 6.957], [6.002, 8.486, 6.957], [5.997, 9.902, 4.967], [0.004, 0.025, 8.961], [0.001, 1.393, 10.9], [1.967, 2.795, 10.92], [1.994, 4.211, 8.916], [0.004, 0.026, 12.889], [0.027, 1.415, 14.925], [1.993, 2.818, 14.902], [1.989, 4.205, 12.934], [0.005, 5.642, 8.934], [0.005, 7.058, 10.925], [1.993, 8.479, 10.921], [1.966, 9.918, 8.944], [0.005, 5.641, 12.916], [7.99, 7.065, 14.898], [1.988, 8.486, 14.903], [1.992, 9.895, 12.908], [3.99, 0.004, 8.935], [3.995, 1.415, 10.925], [6.024, 2.794, 10.92], [5.997, 4.234, 8.942], [3.99, 0.004, 12.915], [3.968, 1.437, 14.899], [5.997, 2.817, 14.902], [6.002, 4.227, 12.907], [3.991, 5.636, 8.939], [3.991, 7.064, 10.921], [5.997, 8.479, 10.921], [6.023, 9.924, 8.939], [3.991, 5.635, 12.911], [3.995, 7.071, 14.902], [6.002, 8.486, 14.903], [5.997, 9.902, 12.912], [7.99, 11.299, 16.888], [7.99, 1.413, 18.882], [1.998, 2.824, 18.882], [1.998, 4.238, 16.888], [7.99, 11.299, 20.876], [7.99, 1.413, 22.87], [1.998, 2.824, 22.87], [1.998, 4.238, 20.876], [7.99, 11.299, 24.863], [7.99, 1.413, 26.857], [1.998, 2.824, 26.857], [1.998, 4.238, 24.863], [7.99, 11.299, 28.851], [7.99, 1.413, 30.845], [1.998, 2.824, 30.845], [1.998, 4.238, 28.851], [7.99, 5.649, 16.888], [7.99, 7.063, 18.882], [1.998, 8.474, 18.882], [1.998, 9.888, 16.888], [7.99, 5.649, 20.876], [7.99, 7.063, 22.87], [1.998, 8.474, 22.87], [1.998, 9.888, 20.876], [7.99, 5.649, 24.863], [7.99, 7.063, 26.857], [1.998, 8.474, 26.857], [1.998, 9.888, 24.863], [7.99, 5.649, 28.851], [7.99, 7.063, 30.845], [1.998, 8.474, 30.845], [1.998, 9.888, 28.851], [3.995, 11.299, 16.888], [3.995, 1.413, 18.882], [5.993, 2.824, 18.882], [5.993, 4.238, 16.888], [3.995, 11.299, 20.876], [3.995, 1.413, 22.87], [5.993, 2.824, 22.87], [5.993, 4.238, 20.876], [3.995, 11.299, 24.863], [3.995, 1.413, 26.857], [5.993, 2.824, 26.857], [5.993, 4.238, 24.863], [3.995, 11.299, 28.851], [3.995, 1.413, 30.845], [5.993, 2.824, 30.845], [5.993, 4.238, 28.851], [3.995, 5.649, 16.888], [3.995, 7.063, 18.882], [5.993, 8.474, 18.882], [5.993, 9.888, 16.888], [3.995, 5.649, 20.876], [3.995, 7.063, 22.87], [5.993, 8.474, 22.87], [5.993, 9.888, 20.876], [3.995, 5.649, 24.863], [3.995, 7.063, 26.857], [5.993, 8.474, 26.857], [5.993, 9.888, 24.863], [3.995, 5.649, 28.851], [3.995, 7.063, 30.845], [5.993, 8.474, 30.845], [5.993, 9.888, 28.851]]}, "superlattice_after_relaxing": {"cell_A": [[7.99, 0.0, 0.0], [0.0, 11.3, 0.0], [0.0, 0.0, 31.842]], "symbols": ["Si", "Si", "Ge", "Ge", "Ge", "Ge", "Si", "Ge", "Ge", "Ge", "Ge", "Ge", "Ge", "Ge", "Ge", "Ge", "Ge", "Ge", "Ge", "Ge", "Ge", "Ge", "Ge", "Ge", "Ge", "Ge", "Ge", "Ge", "Ge", "Ge", "Ge", "Ge", "Si", "Si", "Ge", "Ge", "Ge", "Ge", "Si", "Ge", "Ge", "Ge", "Ge", "Ge", "Ge", "Ge", "Ge", "Ge", "Ge", "Ge", "Ge", "Ge", "Ge", "Ge", "Ge", "Ge", "Ge", "Ge", "Ge", "Ge", "Ge", "Ge", "Ge", "Ge", "Mg", "S", "Mg", "S", "Mg", "S", "Mg", "S", "Mg", "S", "Mg", "S", "Mg", "S", "Mg", "S", "Mg", "S", "Mg", "S", "Mg", "S", "Mg", "S", "Mg", "S", "Mg", "S", "Mg", "S", "Mg", "S", "Mg", "S", "Mg", "S", "Mg", "S", "Mg", "S", "Mg", "S", "Mg", "S", "Mg", "S", "Mg", "S", "Mg", "S", "Mg", "S", "Mg", "S", "Mg", "S", "Mg", "S", "Mg", "S", "Mg", "S", "Mg", "S"], "positions_A": [[-0.0, 0.162, 1.093], [0.001, 1.671, 2.93], [1.962, 3.074, 3.0], [1.994, 4.358, 0.924], [0.006, 0.289, 4.917], [0.029, 1.682, 6.955], [1.993, 3.084, 6.979], [1.991, 4.464, 5.016], [-0.002, 5.752, 1.103], [0.002, 7.35, 2.966], [1.991, 8.769, 2.985], [1.938, 10.055, 0.915], [0.006, 5.898, 4.947], [7.99, 7.33, 6.931], [1.989, 8.751, 6.974], [1.992, 10.159, 4.981], [3.996, 0.085, 1.099], [3.995, 1.701, 2.948], [6.029, 3.075, 2.986], [5.996, 4.356, 0.91], [3.99, 0.268, 4.942], [3.966, 1.705, 6.931], [5.997, 3.082, 6.972], [5.999, 4.488, 4.978], [3.997, 5.747, 1.117], [3.993, 7.363, 2.961], [5.999, 8.77, 2.997], [6.053, 10.051, 0.921], [3.989, 5.897, 4.94], [3.995, 7.337, 6.934], [6.002, 8.752, 6.976], [5.998, 10.17, 4.991], [0.005, 0.296, 8.934], [0.002, 1.657, 10.864], [1.966, 3.055, 10.946], [1.993, 4.475, 8.939], [0.006, 0.315, 12.851], [0.048, 1.562, 14.952], [1.997, 2.958, 14.829], [1.991, 4.483, 12.959], [0.004, 5.907, 8.915], [0.003, 7.32, 10.905], [1.993, 8.741, 10.94], [1.964, 10.187, 8.96], [0.008, 5.922, 12.902], [7.988, 7.185, 14.984], [1.994, 8.576, 14.781], [1.992, 10.184, 12.924], [3.991, 0.268, 8.913], [3.994, 1.677, 10.901], [6.025, 3.054, 10.942], [5.996, 4.499, 8.96], [3.988, 0.293, 12.904], [3.947, 1.568, 14.982], [5.992, 2.914, 14.79], [5.999, 4.515, 12.926], [3.99, 5.901, 8.915], [3.992, 7.329, 10.893], [5.997, 8.744, 10.943], [6.026, 10.193, 8.957], [3.987, 5.914, 12.881], [3.997, 7.184, 14.966], [5.996, 8.581, 14.777], [5.998, 10.197, 12.929], [7.995, 11.145, 16.908], [7.99, 1.172, 18.96], [1.998, 2.548, 18.861], [1.996, 4.028, 16.838], [7.99, 11.038, 20.924], [7.991, 1.161, 22.905], [1.997, 2.568, 22.844], [1.997, 3.982, 20.845], [7.991, 11.047, 24.896], [7.991, 1.159, 26.899], [1.998, 2.565, 26.809], [1.997, 3.986, 24.83], [7.991, 11.029, 28.889], [7.99, 1.214, 30.913], [2.011, 2.666, 30.807], [1.997, 3.999, 28.769], [7.978, 5.486, 16.934], [7.993, 6.82, 18.969], [1.998, 8.212, 18.88], [1.999, 9.7, 16.908], [7.99, 5.386, 20.927], [7.991, 6.813, 22.899], [1.997, 8.22, 22.859], [1.997, 9.635, 20.869], [7.991, 5.393, 24.879], [7.991, 6.811, 26.866], [1.997, 8.213, 26.813], [1.997, 9.641, 24.84], [7.991, 5.389, 28.854], [7.991, 6.88, 30.822], [1.99, 8.328, 30.816], [1.998, 9.653, 28.768], [3.99, 11.145, 16.926], [3.996, 1.175, 18.971], [5.993, 2.558, 18.891], [5.993, 4.046, 16.918], [3.996, 11.034, 20.925], [3.995, 1.164, 22.895], [5.993, 2.565, 22.86], [5.993, 3.985, 20.875], [3.995, 11.043, 24.876], [3.995, 1.164, 26.86], [5.993, 2.563, 26.812], [5.994, 3.988, 24.839], [3.995, 11.035, 28.842], [3.995, 1.222, 30.813], [5.979, 2.665, 30.799], [5.994, 4.001, 28.766], [4.006, 5.49, 16.925], [3.993, 6.819, 18.966], [5.993, 8.211, 18.871], [5.992, 9.712, 16.902], [3.995, 5.387, 20.926], [3.994, 6.813, 22.901], [5.994, 8.219, 22.856], [5.994, 9.632, 20.864], [3.995, 5.392, 24.884], [3.995, 6.81, 26.873], [5.993, 8.214, 26.813], [5.994, 9.641, 24.838], [3.995, 5.394, 28.87], [3.995, 6.893, 30.843], [6.001, 8.327, 30.818], [5.993, 9.653, 28.769]]}, "run_times": ["r²SCAN+rVV10 relaxation of a strained layer in VASP, 2 runs (4 to 32 atoms): 58 to 2,085 s each on 16 vCPUs (AMD EPYC, Intel Xeon).", "r²SCAN and HSE06 levels of a strained layer in VASP, 2 runs (4 to 32 atoms): 86 to 5,006 s each on 16 vCPUs (AMD EPYC).", "r²SCAN levels of a strained layer, without and with spin–orbit coupling, in VASP, 2 runs (4 to 32 atoms): 33 to 1,039 s each on 16 vCPUs (AMD EPYC, Intel Xeon).", "r²SCAN relaxation of the superlattice in VASP (128 atoms): 6,058 s on 60 vCPUs (AMD EPYC)."]}